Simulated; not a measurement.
{"formula": "Ti4Co3Ir", "space_group": "R-3m", "property": "magnetic ground state among collinear orders", "method": {"name": "r²SCAN", "program": "dft", "known_error": "On metals of V to Ni other than oxides and halides in our tests, it told rightly whether a magnet has a net moment or is an antiferromagnet in 82 of 96, made strong magnets' net moments 14% too large on average, and gave moments to 13 of 22 that have no magnetic order. Its competing phases and elements may have used any of our builds. Put on one zero, their energies agreed within 0.13 meV per atom in nine of ten, but about one magnetic run in fifty ended in another state."}, "notes": ["The moments are spins alone, and a site's is that within a sphere whose radius is about 0.4 of its atom's shortest bond.", "A label such as Ti1 counts that element's sites, in the structure's order.", "The values with spin–orbit coupling rest on a further run, with no atom moved and the spins started along c. All the others leave it out.", "The polarisation is averaged over about 0.1 eV.", "Moments that are too large can reverse the polarisation's sign, as they do in iron.", "In our tests r²SCAN made most magnetic metals' net moments too large, a few by over half. A weak moment can be several times too large, and even a large one may not be real."], "caution": "Some of these results are doubtful; see the notes after them.", "structure": {"cell": {"a": 4.272, "c": 20.971}, "sites": [["Ti", "6c", 0, 0, 0.1226], ["Ti", "6c", 0, 0, 0.3726], ["Co", "3a", 0, 0, 0], ["Co", "6c", 0, 0, 0.2499], ["Ir", "3b", 0, 0, 0.5]], "relaxed_in": "r²SCAN", "starting_structure": "a calculated one from the Alexandria database"}, "values": {"magnetic_order": "ferromagnetic", "kind_of_order_is_decided_in_this_method": true, "net_moment_μB_per_formula_unit": 3.57, "magnetisation_T": 0.38, "site_moments_μB": {"Ti1": -0.07, "Ti2": -0.16, "Co1": 1.51, "Co2": 1.51, "Ir": 0.16}, "spin_polarisation_at_fermi_level_percent": 72, "with_spin_orbit": {"sizes_of_spin_moments_μB": {"Ti": 0.11, "Co": 1.51, "Ir": 0.15}, "net_spin_moment_μB_per_formula_unit": 3.56}, "without_it_on_the_same_k_points": {"sizes_of_spin_moments_μB": {"Ti": 0.12, "Co": 1.51, "Ir": 0.16}, "net_spin_moment_μB_per_formula_unit": 3.52}, "list_of_orders": [{"order": "parallel spins", "energy_meV_per_magnetic_atom": 0}, {"order": "spins opposed in none of the Co1–Co2 pairs at 3.02 Å and 1/4 of the Co2–Co2 pairs at 4.27 Å", "energy_meV_per_magnetic_atom": 32}, {"order": "spins opposed in 1/6 of the Co1–Co2 pairs at 3.02 Å and 1/3 of the Co2–Co2 pairs at 4.27 Å", "energy_meV_per_magnetic_atom": 37}, {"order": "spins opposed in all of the Co1–Co2 pairs at 3.02 Å and none of the Co2–Co2 pairs at 4.27 Å", "energy_meV_per_magnetic_atom": 96}]}, "ground_state": {"method": "r²SCAN", "program": "dft", "energy_above_hull_meV_per_atom": 0}, "notes_on_the_results": {"notes": ["By their coarse meshes of k-points, the list's energies can be several meV off.", "This is the lowest state found from 12 collinear starts. The list's distances and energies, per Co, are from rougher runs with fewer k-points, on the structure relaxed from parallel spins. With the two compared states relaxed and with the full k-points, the best other state lies 29 meV per Co higher. The list leaves out further states, from +63 up."]}}